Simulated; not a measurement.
{"formula": "RbPu2Cl5", "space_group": "I4/mcm", "property": "magnetic ground state among collinear orders", "method": {"name": "r²SCAN+rVV10", "program": "dft", "known_error": "On compounds of Ce, Yb and the actinides in our tests, it told rightly whether a magnet has a net moment or is an antiferromagnet in 29 of 41, and gave moments to 30 of 43 that have no magnetic order."}, "notes": ["The moments are spins alone, and a site's is that within a sphere whose radius is about 0.4 of its atom's shortest bond.", "The values with spin–orbit coupling rest on a further run, with no atom moved and the spins started along c. All the others leave it out. A small change in an actinide's spin doesn't show that the coupling matters little.", "The polarisation is averaged over about 0.1 eV.", "A partly filled 5f shell has several states in r²SCAN, and a calculation can end in one that is up to 0.1 eV per atom above the lowest, with another gap and another ranking of the magnetic orders. In our tests, r²SCAN's volumes for metals with moments on plutonium ran from 6% too small to 10% too large. In our tests, r²SCAN put plutonium's dihalides, Pu₂Cl₅ and Pu₂Br₅ 50 to 150 meV per atom below mixtures of the metal and the trihalide. That is doubtful, since a study of the phase diagram of Pu and PuCl₃ found no lower chloride (Los Alamos report LADC-5728).", "The moments on plutonium are the spins alone, without the orbital moment, which opposes the spin and is usually as large or larger. The real moments on plutonium, and their order, may be quite different, and in many such metals they vanish. With five 5f electrons plutonium's real moment is about 1 μB at most, and with six it is zero, so a larger spin here doesn't mean a larger real moment.", "Without a U, r²SCAN+rVV10 can turn an insulating oxide or halide with moments into a metal.", "r²SCAN+rVV10 can give a metal moments that are too large, or that the real one lacks, and can choose the wrong order."], "caution": "Some of these results are doubtful; see the notes after them.", "values": {"magnetic_order": "ferromagnetic", "kind_of_order_is_decided_in_this_method": false, "net_moment_μB_per_formula_unit": 12.0, "magnetisation_T": 0.66, "site_moments_μB": {"Pu": 5.37}, "spin_polarisation_at_fermi_level_percent": 100, "whole_band_gap_of_the_insulating_spin_eV": 5.88, "with_spin_orbit": {"sizes_of_spin_moments_μB": {"Pu": 5.18}, "net_spin_moment_μB_per_formula_unit": 11.71}, "without_it_on_the_same_k_points": {"sizes_of_spin_moments_μB": {"Pu": 5.37}, "net_spin_moment_μB_per_formula_unit": 12.0}, "list_of_orders": [{"order": "parallel spins", "energy_meV_per_magnetic_atom": 0}, {"order": "spins opposed in none of the Pu–Pu pairs at 3.27 Å, none at 4.21 Å, none at 5.95 Å and all at 7.29 Å", "energy_meV_per_magnetic_atom": 7.6}, {"order": "spins opposed in none of the Pu–Pu pairs at 3.27 Å, half at 4.21 Å, all at 5.95 Å and half at 7.29 Å", "energy_meV_per_magnetic_atom": 26}, {"order": "spins opposed in none of the Pu–Pu pairs at 3.27 Å, all at 4.21 Å, none at 5.95 Å and none at 7.29 Å", "energy_meV_per_magnetic_atom": 42}]}, "structure": {"cell": {"a": 7.798, "c": 13.883}, "sites": [["Rb", "4a", 0, 0, 0.25], ["Pu", "8h", 0.1485, 0.6485, 0], ["Cl", "4c", 0, 0, 0], ["Cl", "16l", 0.1526, 0.6526, 0.3668]], "relaxed_in": "r²SCAN+rVV10", "starting_structure": "a calculated one from the Alexandria database"}, "ground_state": {"method": "r²SCAN+rVV10", "program": "dft", "energy_above_hull_meV_per_atom": 0}, "notes_on_the_results": {"notes": ["By their coarse meshes of k-points, the list's energies can be several meV off.", "The magnetic order is undecided, since the lowest states are too close to rank with confidence. One of them has opposed spins and no net moment, and the values are for another. The pairs that Cl bridges at over 140° are Pu–Cl–Pu at 5.95 Å (180°).", "This is the lowest state found from 14 collinear starts. The list's distances and energies, per Pu, are from rougher runs with fewer k-points, on the structure relaxed from parallel spins. With the full k-points, and relaxed only where that promised a gain, the best other state lies 0.1 meV per Pu higher. The list leaves out further states, from +43 up.", "It is a half-metal, with its gap in the minority spin. DFT can miss strong correlation in the 5f bands of plutonium, so the real states at the Fermi level may be quite different."]}}